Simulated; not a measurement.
{"formula": "Sr2Rh4Bi3Sb", "space_group": "P-4m2", "property": "electric field gradients and quadrupole couplings", "method": {"name": "r²SCAN", "program": "dft", "known_error": "In our tests on 74 crystals, none a known magnet or with a U, 83 quadrupole couplings lay typically 10% from the measured ones, but small ones can be far off, and in four salts with nearly degenerate d orbitals Fe's Mössbauer splittings were mostly 1.6 to 3 times too large."}, "notes": ["The gradients are for atoms at rest. Vzz is the tensor's principal value of largest size. A coupling is the size of eQVzz/h, for the isotope's tabulated quadrupole moment Q (Stone, IAEA, INDC(NDS)-0833, 2021, and for Bi arXiv:2503.19488). A site's number counts its element's sites in the structure's order. The gradients are calculated with harder PAW data than usual, which can change the gradients at elements other than Bi by about a tenth.", "Spin–orbit coupling is left out, which can move the gradients at and beside Bi and Sb. In our tests it moved some heavy elements' by next to nothing, and Bi's in Bi₂Se₃ by over half.", "The gradients are those of the magnetic state, whose order, uneven filling of the orbitals or slight distortion can give a site a gradient or an asymmetry that the structure's symmetry forbids. Where it makes a site's atoms differ, the largest is given. An NQR line leaves out the hyperfine field of that order, which would split it.", "The remaining notes are on the crystal's structure and ground state.", "The magnetic orders were compared without spin–orbit coupling, which is strong on Rh, and can change which is lowest."], "caution": "Some of these results are doubtful; see the notes after them.", "structure": {"cell": {"a": 4.692, "c": 10.743}, "sites": [["Sr", "2g", 0, 0.5, 0.2491], ["Rh", "1a", 0, 0, 0], ["Rh", "1b", 0.5, 0.5, 0], ["Rh", "2g", 0, 0.5, 0.6197], ["Bi", "1c", 0.5, 0.5, 0.5], ["Bi", "2g", 0, 0.5, 0.8711], ["Sb", "1d", 0, 0, 0.5]], "relaxed_in": "r²SCAN", "starting_structure": "a calculated one from the Alexandria database"}, "values": {"sites": {"Sr": {"Vzz_1e21_V_per_m2": -0.22, "asymmetry": 0.21, "isotope": "87Sr", "quadrupole_coupling_size_MHz": 1.65, "highest_NQR_line_MHz": 0.274}, "Rh1": {"Vzz_1e21_V_per_m2": -1.8, "asymmetry": 0.0}, "Rh2": {"Vzz_1e21_V_per_m2": -1.48, "asymmetry": 0.0}, "Rh3": {"Vzz_1e21_V_per_m2": 2.59, "asymmetry": 0.95}, "Bi1": {"Vzz_1e21_V_per_m2": -42.1, "asymmetry": 0.0, "Vzz_axis": "along c", "isotope": "209Bi", "quadrupole_coupling_size_MHz": 429, "highest_NQR_line_MHz": 71.5}, "Bi2": {"Vzz_1e21_V_per_m2": -5.4, "asymmetry": 0.09, "Vzz_axis": "along c (towards a neighbouring Rh)", "isotope": "209Bi", "quadrupole_coupling_size_MHz": 55.1, "highest_NQR_line_MHz": 9.19}, "Sb": {"Vzz_1e21_V_per_m2": -15.6, "asymmetry": 0.0, "isotope": "121Sb", "quadrupole_coupling_size_MHz": 204, "highest_NQR_line_MHz": 61.3}}}, "ground_state": {"method": "r²SCAN", "program": "dft", "energy_above_hull_meV_per_atom": 34, "magnetic_order": "antiferromagnetic", "kind_of_order_is_decided_in_this_method": false}, "notes_on_the_results": {"notes": ["At Bi2, a coarser mesh of k-points changes the gradient by 5%.", "By Löwdin's projections, Bi1's p orbital along the axis of Vzz holds 1.23 electrons, and the two across it 0.99 each on average; Bi2's p orbital along the axis of Vzz holds 1.11 electrons, and the two across it 1.12 each on average. These counts move charge from anions to cations, so they compare only between sites with like neighbours, and to about 0.03 electron. In our tests such counts followed large changes of a gradient, but not always those of about 10%.", "At Sr, Rh1, Rh2, Rh3 and Sb, a coarser mesh of k-points may change the gradient by up to a quarter, or by 0.04 × 10²¹ V/m² where it is small.", "Where the asymmetry is near 1, Vzz's sign and axis say little.", "The remaining notes are on the crystal's structure and ground state.", "The magnetic order is undecided, since the lowest states are too close to rank with confidence. DFT often gives a metal weak moments that the real one lacks, so this one's may not be real."]}, "run_times": {"this_property": ["r²SCAN single point with electric field gradients, 2 runs (20 atoms, spin-polarised, 800 eV cutoff): 6.0 min (256 k-points) and 15 min (392 k-points) on 16 vCPUs (AMD EPYC).", "r²SCAN single point (20 atoms, 256 k-points, spin-polarised): 2.5 min on 16 vCPUs (AMD EPYC).", "Together these used 6.2 vCPU-hours."]}}